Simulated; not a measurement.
{"formula": "Pt2GaSi2", "space_group": "P6_3/mmc", "property": "plasma frequency and Fermi velocity", "method": {"name": "r²SCAN", "program": "The DFT code and BoltzTraP2 26.3.1", "known_error": "In our tests on 28 metals, its plasma frequencies missed the measured ones by 13% in the median and were mostly too high, most of all in the magnets Fe and FeSn, at 1.7 and 2.6 times the measured."}, "notes": ["BoltzTraP2 interpolated the bands from 132 irreducible k-points. The sums over the Fermi surface are at 300 K, without spin–orbit coupling. The plasma frequency is Drude's, unscreened. All electrons are taken to have one mean free path λ, which isn't calculated. Correlations that make electrons heavier are left out."], "structure": {"cell": {"a": 3.919, "c": 12.241}, "sites": [["Pt", "4f", "1/3", "2/3", 0.1343], ["Ga", "2b", 0, 0, 0.25], ["Si", "4f", "1/3", "2/3", 0.564]], "relaxed_in": "r²SCAN", "starting_structure": "a calculated one, made by putting other elements into a structure from the Materials Project or the Crystallography Open Database and relaxing it with the learned potential PET-OMat"}, "values": {"plasma_frequency_eV": 6.45, "rms_fermi_velocity_1e5_m_per_s": 9.82, "resistivity_times_mean_free_path_1e-16_ohm_m2": 11.9, "lowest_plasma_frequency_eV": 4.45, "highest_plasma_frequency_eV": 7.24, "resistivity_times_mean_free_path_along_best_axis_1e-16_ohm_m2": 9.5, "resistivity_times_mean_free_path_along_worst_axis_1e-16_ohm_m2": 24.5}, "ground_state": {"method": "r²SCAN", "program": "dft", "energy_above_hull_meV_per_atom": 0, "magnetic_order": "none"}, "notes_on_the_results": {"notes": ["The plasma frequency is 7.24 eV in the ab plane and 4.45 along c, with a root mean square of 6.45. On their own k-mesh, these sums have 0.27 states per eV and atom at the Fermi level.", "The resistivity times λ is 9.50 × 10⁻¹⁶ Ω m² in the ab plane and 24.5 along c, with a harmonic mean of 11.9."]}, "run_times": {"this_property": ["r²SCAN single point with band energies (10 atoms, 400 k-points, bands at 57 k-points): 14 s on 4 vCPUs (AMD EPYC).", "r²SCAN single point with band energies, 2 runs (10 atoms, 400 k-points): 9 s (bands at 132 k-points) and 13 s (bands at 320 k-points) on 16 vCPUs (AMD EPYC).", "BoltzTraP2, band interpolation and Boltzmann transport, 2 runs (10 atoms, 8 bands): 14 s (57 irreducible k-points) and 18 s (132 irreducible k-points) on 4 vCPUs (AMD EPYC).", "Together these used 8.9 vCPU-minutes."]}}